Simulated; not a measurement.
{"material": "A free film of wurtzite (P6₃mc) AlN with (0001) faces, 6 layers of cations thick, in a 2×2 cell, at its crystal's own lattice, with 1 × (Cl⁻ added on the polarisation's positive face and H⁺ added on its negative one) in the cell", "series": ["A free film of wurtzite (P6₃mc) AlN with (0001) faces, 6 layers of cations thick, in a 2×2 cell, at its crystal's own lattice. What changes is what cancels the polarisation's bound charge.", "A free film of a compound in the phase wurtzite (P6₃mc) with (0001) faces, 6 layers of cations thick, in a 2×2 cell, at its crystal's own lattice, with 1 × (Cl⁻ added on the polarisation's positive face and H⁺ added on its negative one) in the cell. What changes is the compound.", "A free film of wurtzite (P6₃mc) AlN with (0001) faces, 6 layers of cations thick, in a 2×2 cell, at its crystal's own lattice, with n × (Cl⁻ added on the polarisation's positive face and H⁺ added on its negative one) in the cell. What changes is the number n."], "method": "Plane-wave PAW DFT in VASP 6.6.1, with static nuclei and a 600 eV cutoff, on a neutral periodic film of Al24N24ClH with 14 Å of vacuum and a dipole correction. It was cut from the crystal's r²SCAN+rVV10 structure (indexed on a cell of 3.102, 3.102 and 4.970 Å at 90.0°, 90.0° and 120.0°), with a face of 6.203 × 6.203 Å at 60.0°. Energies are on a 3×3 k-mesh. Levels are on a 2×2 one with Γ, which can miss a band's edge, and so are HSE06's energies, as differences from r²SCAN+rVV10's. One-shot HSE06 is HSE06's energy and levels on r²SCAN+rVV10's orbitals, without self-consistency. There is no vibrational energy, substrate or electrode. The learned potential PET-MAD, with an electrostatic term of ours, relaxed 741 arrangements of a face on 1 cut of the crystal, with the inside held, and then 25 whole films. It also relaxed 1 start made from the forms that like films take at another thickness or strain, in a smaller cell or in a like compound. This film comes from such a start. With steps from PET-MAD, r²SCAN+rVV10 relaxed 5 structures, and this is the lowest. The others ended +0.00, +0.08, +0.23 and +0.50 eV from it. One that only DFT keeps may have little or no barrier against leaving its phase. No larger cell was searched, and no other phase unless this film or a like one fell into it. Its cations were cut only as they can be in the face's smallest cell. Every atom was free, with no symmetry. The other functionals' values are single points on that structure and on its crystal's. By our own marks, a film keeps its phase if at most a twentieth of its middle layers' bonds break, as few are new, and as vectors they lie within 0.28 Å of the crystal's on average. A bond that moves by over 1.2 Å counts as broken.", "known_errors": ["We have no measured energy for this sort of ending.", "The crystals' ionisation energies in HSE06, one-shot or self-consistent, against 9 from photoemission on oxides and GaN: 7% off on average (our mark is 10%), and 3 are too large in size; the changes between them are 71% off (mark 50%), and 24 of 27 go the right way. This missed our marks.", "A search with twice the effort, from another seed, found a lower form, by over 0.02 J/m², in 3 of 34 films with an ending or moved ions that keep their phase. The largest gain was 0.09 J/m², or 8% of their mean surface energy.", "The records give the forms so found, but a film with no such start may have missed as much.", "With hydrogen on the faces, the levels depend on which of several nearly tied arrangements is lowest. In 33 of our first 94 watered films with several forms, those within 0.1 eV of each other differed by over 0.5 eV in the vacuum's step, and by up to 1.9 eV, or 30% of an ionisation energy.", "In PBEsol, Quantum ESPRESSO's energies for each area differ from VASP's by 1.1% on average, in 82 of our bare films.", "On average over the 39 of our bare AlN films that had both, one-shot HSE06 differs from self-consistent HSE06 by 0.2% in the energy for each area, +0.12 eV (+1.9%) in the ionisation energy and +0.01 eV (+0.3%) in the gap."], "doubts": ["Some of these results are doubtful; see the notes after them."], "thickness_at_the_crystal's_density_nm": 1.49, "r²SCAN+rVV10_phase": "Of the 48 bonds that its middle has as cut, it has broken 9, and it has made 5 new. As vectors they lie 0.49 Å from the crystal's. The coordination there is 3.9. So it has left its phase, as it was cut. Of the compound's crystals that we calculated, each turned and strained to fit, the nearest to its middle is body-centred tetragonal (P4₂/mnm), with the atoms a root-mean-square 0.25 Å off, and the next is layered hexagonal (P6₃/mmc), at 0.27 Å. That is no close fit.", "energies": {"about": "The film's energy over that of its crystal and the gases, for the area of its two faces, so it's their mean. The cell takes up 1 HCl, as free molecules at 0 K.", "excess_energy_J_per_m2": {"r²SCAN+rVV10": 1.78, "r²SCAN": 1.582, "PBEsol": 1.613, "LDA": 1.685, "one-shot HSE06": 1.531, "HSE06": 1.527, "spread_as_percent_of_the_main_value": 14}, "the_compound's_usual_phase": "wurtzite (P6₃mc)", "the_film's_energy_over_that_phase's_crystal_and_the_gases_meV_per_cation": {"r²SCAN+rVV10": 308.5, "r²SCAN": 274.2, "PBEsol": 279.6, "LDA": 292.1, "one-shot HSE06": 265.3, "HSE06": 264.7}, "energy_of_the_change_from_the_bare_film_eV": {"for": "each pair of charges", "r²SCAN+rVV10": -9.247, "r²SCAN": -9.356, "PBEsol": -8.314, "LDA": -8.426, "methods_agree_on_the_sign": "yes"}}, "r²SCAN+rVV10_stress": {"about": "The film's stress beyond its crystal's, as the mean of its two faces. It's positive where a face would shrink, and x is along the cell's first axis.", "excess_stress_N_per_m": {"xx": -2.32, "yy": -1.62, "xy": 0.0}}, "r²SCAN+rVV10_polarisation": {"the_crystal's_bound_charge_by_formal_charges": "2.84 e on each face of the cell (136 μC/cm²), positive on the top", "opposite_charge_of_the_moved_ions_e": 1}, "levels_eV": {"the_top's_vacuum_over_the_bottom's": {"r²SCAN+rVV10": 3.99, "r²SCAN": 4.02, "PBEsol": 3.8, "LDA": 3.8, "HSE06": 4.08}, "about_the_edges": "Against the vacuum beside each face. The film's own edges are its last filled and first empty levels, wherever in the film they lie.", "the_film's_own_edges": {"r²SCAN+rVV10": {"top": {"ionisation_energy": 7.79, "electron_affinity": 5.17}, "bottom": {"ionisation_energy": 3.81, "electron_affinity": 1.19}, "gap": 2.62}, "one-shot HSE06": {"top": {"ionisation_energy": 8.37, "electron_affinity": 5.11}, "bottom": {"ionisation_energy": 4.39, "electron_affinity": 1.12}, "gap": 3.26}, "HSE06": {"top": {"ionisation_energy": 8.34, "electron_affinity": 5.15}, "bottom": {"ionisation_energy": 4.26, "electron_affinity": 1.07}, "gap": 3.19}}}, "r²SCAN+rVV10_structure": {"about": "Coordinations are Hoppe's effective ones, with their weighted bond lengths. An anion's charge is Bader's, with its hydrogens'. A face's anions are those down to 1.2 Å under its outer layer of cations.", "space_group_within_0.05_A": "Cm", "its_cut_leaves_two_like_faces": false, "the_crystal": {"coordination": 4.0, "bond_A": 1.888, "bader_charge_e": 2.42, "anions": ["8 N on 4 cations at 1.89 Å, -2.42 e"]}, "layers_of_cations_from_the_top": {"coordination": [3.5, 3.9, 3.9, 4.0, 3.9, 3.7], "bond_A": [1.88, 1.874, 1.878, 1.877, 1.875, 1.855], "bader_charge_e": [2.4, 2.42, 2.42, 2.42, 2.42, 2.4]}, "spacings_between_them_A": [2.377, 2.734, 2.433, 2.731, 2.375], "their_changes_from_the_crystal's_percent": [-4.3, 10.0, -2.1, 9.9, -4.4], "each_face's_anions_and_any_foreign_ones_inside": {"top": ["1 Cl on 1 cation at 2.12 Å, -0.83 e", "1 N on 3 cations at 1.79 Å, -2.34 e", "3 N on 4 cations at 1.88 Å, -2.41 e"], "bottom": ["1 N on 3 cations at 1.80 Å, -2.36 e", "2 N on 4 cations at 1.89 Å, -2.42 e", "1 NH on 3 cations at 1.89 Å, -1.63 e"]}, "cell_A": [[6.203, 0.0, 0.0], [3.102, 5.372, 0.0], [0.0, 0.0, 30.7]], "fractional_positions": {"Cl": "0.1581 0.6832 0.7725", "Al": "0.1668 0.6659 0.7034; 0.6696 0.6602 0.6940; 0.6706 0.1748 0.6795; 0.1539 0.1749 0.6795; 0.8374 0.8261 0.6177; 0.3359 0.8262 0.6177; 0.3279 0.3436 0.6176; 0.8389 0.3216 0.5937; 0.6592 0.6809 0.5348; 0.1662 0.6671 0.5345; 0.6710 0.1722 0.5106; 0.1563 0.1721 0.5106; 0.8369 0.8234 0.4497; 0.3392 0.8234 0.4497; 0.3274 0.3447 0.4493; 0.8382 0.3232 0.4248; 0.1660 0.6675 0.3663; 0.6593 0.6808 0.3656; 0.1600 0.1679 0.3429; 0.6717 0.1679 0.3429; 0.3292 0.3411 0.2814; 0.8298 0.8244 0.2804; 0.3453 0.8244 0.2804; 0.8284 0.3427 0.2661", "N": "0.8340 0.3314 0.6967; 0.3272 0.3450 0.6809; 0.3373 0.8239 0.6805; 0.8382 0.8239 0.6805; 0.1611 0.1690 0.6125; 0.6694 0.1690 0.6125; 0.6617 0.6760 0.5965; 0.1649 0.6696 0.5956; 0.8353 0.3288 0.5305; 0.3277 0.3440 0.5128; 0.3377 0.8229 0.5119; 0.8389 0.8229 0.5119; 0.6702 0.1702 0.4446; 0.1592 0.1701 0.4446; 0.1649 0.6697 0.4274; 0.6616 0.6763 0.4272; 0.8361 0.3274 0.3615; 0.3286 0.3424 0.3449; 0.8409 0.8220 0.3434; 0.3366 0.8220 0.3434; 0.6700 0.1707 0.2765; 0.1588 0.1707 0.2765; 0.6642 0.6712 0.2609; 0.1652 0.6692 0.2608", "H": "0.1658 0.6678 0.2275"}}, "notes_on_the_results": {"doubts": ["This film has left the phase that it was cut from, so its values are those of the lowest form that was found, and its energy for each area isn't that phase's surface energy. ", "The bare film that its change counts from is only metastable, 0.69 J/m² over one that has left the phase, in r²SCAN+rVV10."]}, "run_times": ["a crystal's r²SCAN+rVV10 relaxation in VASP, with steps from PET-MAD, 4 runs (2 to 4 atoms): 84 to 162 s each on 8 vCPUs (AMD EPYC).", "a search of the faces with the learned potential PET-MAD, 5 runs (12 to 50 atoms): 190 to 740 s each on 16 vCPUs (AMD EPYC, Intel Xeon).", "a film's r²SCAN+rVV10 relaxation in VASP, with steps from PET-MAD, 19 runs (50 atoms): 854 to 3,504 s each on 16 vCPUs (AMD EPYC).", "relaxations with the learned potential PET-MAD, 2 runs (50 atoms): 43 to 67 s each on 8 vCPUs (AMD EPYC, Intel Xeon).", "a film's single points in VASP, in r²SCAN+rVV10, r²SCAN, PBEsol and the LDA, with Bader's charges by critic2 (50 atoms): 699 s on 16 vCPUs (AMD EPYC).", "a film's one-shot HSE06 single point in VASP, after one in r²SCAN+rVV10 (50 atoms): 398 s on 16 vCPUs (AMD EPYC).", "a film's HSE06 single point in VASP, after one in r²SCAN+rVV10 (50 atoms): 701 s on 32 vCPUs (Intel Xeon).", "a crystal's single points in VASP, in r²SCAN+rVV10, r²SCAN, PBEsol and the LDA, with Bader's charges by critic2, 3 runs (4 to 16 atoms): 78 to 229 s each on 8 vCPUs (AMD EPYC).", "a crystal's one-shot HSE06 single point in VASP, after one in r²SCAN+rVV10, 2 runs (4 to 16 atoms): 73 to 93 s each on 8 vCPUs (AMD EPYC).", "a crystal's HSE06 single point in VASP, after one in r²SCAN+rVV10 (16 atoms): 180 s on 32 vCPUs (AMD EPYC).", "a crystal's HSE06 single point in VASP, after one in r²SCAN+rVV10 (4 atoms): 232 s on 16 vCPUs (AMD EPYC).", "a film's r²SCAN+rVV10 relaxation in VASP, with steps from PET-MAD, 2 runs (12 atoms): 295 to 1,958 s each on 8 vCPUs (AMD EPYC).", "a film's single points in VASP, in r²SCAN+rVV10, r²SCAN, PBEsol and the LDA, with Bader's charges by critic2 (12 atoms): 979 s on 8 vCPUs (AMD EPYC).", "a film's r²SCAN+rVV10 single point in VASP, as a triplet (12 atoms): 852 s on 8 vCPUs (AMD EPYC).", "a crystal's r²SCAN+rVV10 relaxation in VASP, with steps from PET-MAD (8 atoms): 309 s on 16 vCPUs (AMD EPYC).", "a molecule's r²SCAN+rVV10 relaxation in VASP, and its single points in the other functionals (2 atoms): 239 s on 16 vCPUs (AMD EPYC)."]}